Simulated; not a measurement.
{"formula": "PtTiO4", "space_group": "I4_1md", "property": "band gap under pressure", "method": {"name": "r²SCAN, from cells of slightly less and more volume with the shape and atoms relaxed, at 0 K", "program": "dft", "known_error": "In our tests of r²SCAN on nine mostly stiff crystals without moments, the gap's dE/d ln V was on average 1.0 eV from the measured one and its dE/dP 7 meV per GPa, though a soft crystal's error per GPa can be many times that."}, "notes": ["The slopes leave out spin–orbit coupling, which can change them."], "caution": "The crystal's structure or ground state is in some doubt; see the notes after the results.", "structure": {"cell": {"a": 6.497, "c": 6.086}, "sites": [["Pt", "4a", 0, 0, 0], ["Ti", "4a", 0, 0, 0.4932], ["O", "8b", 0, 0.3052, 0.5048], ["O", "8b", 0, 0.3063, 0.9893]], "relaxed_in": "r²SCAN", "starting_structure": "a calculated one from the Alexandria database"}, "values": {"gap_slope_with_pressure_meV_per_GPa": 5.3, "gap_slope_with_log_volume_eV": -1.3, "least_direct_gap_slope_with_log_volume_eV": -1.31, "hydrostatic_bulk_modulus_GPa": 244}, "ground_state": {"method": "r²SCAN", "program": "dft", "energy_above_hull_meV_per_atom": 18, "band_gap_eV": 1.03, "band_gap_with_spin_orbit_eV": 1.04, "magnetic_order": "none"}, "notes_on_the_results": {"notes": ["With 2% less and more volume (steps of 0.02 in ln V), and the shape and atoms relaxed, the pressure changes by +5.13 and −4.64 GPa, which is a bulk modulus of 244 GPa. Each 1% of volume changes a by 0.41% and c by 0.18%.", "The r²SCAN gap changes by +25 meV when squeezed and by −27 meV when stretched, so dE/d ln V is −1.30 eV and dE/dP is 5.3 meV per GPa.", "The least direct gap changes by +26 meV when squeezed and by −27 meV when stretched, so its dE/d ln V is −1.31 eV and its dE/dP is 5.4 meV per GPa.", "The remaining notes are on the crystal's structure and ground state.", "In our tests on compounds of Rh, Ir, Pd, Pt or Au with oxygen or a halogen, so narrow a gap in r²SCAN was typically 45 to 65% narrower than HSE06's, which may itself be too wide."]}, "run_times": {"this_property": ["r²SCAN relaxation in a fixed cell, 5 runs (12 atoms, 7×7×7 k-mesh): from 7 s (1 step) to 11 s (4 steps) on 16 vCPUs (AMD EPYC), summing to 46 s.", "r²SCAN single point with band energies, 3 runs (12 atoms, bands at 41 k-points): from 6 s (72 k-points) to 6 s (4×4×4 k-mesh) on 4 vCPUs (AMD EPYC), summing to 18 s.", "Together these used 13 vCPU-minutes."]}}